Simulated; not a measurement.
{"subject": "β-Ga₂O₃ with La on 1.67% of the Ga sites (6.3×10²⁰ cm⁻³)", "series": ["Dopants on 1.67% of the Ga sites of β-Ga₂O₃ (6.3×10²⁰ cm⁻³)", "La on Ga in β-Ga₂O₃"], "host": {"name": "β-Ga₂O₃", "space_group": "C2/m", "conventional_vectors_ang": {"a": [12.256, 0.0, 0.005], "b": [0.0, 3.04, 0.0], "c": [-1.389, 0.0, 5.641]}, "about": "Its lattice was relaxed beforehand in our DFT code, with r²SCAN.", "conduction_edge_at": "Γ", "valence_edge_at": "a point 0.70 Å⁻¹ from Γ"}, "cell": {"about": "One neutral dopant in a periodic cell with the undoped lattice, so the dopants form an ordered array, all of them substitutional, with no pairs, clusters or compensating defects. It doesn't show whether so much can be dissolved, or how much of it would be active in a real sample. In particular, one neutral dopant can't form a negative DX centre by taking another's electron.", "formula": "Ga59O90La", "nearest_dopants_apart_ang": 12.1, "vectors_ang": [[7.517, 7.599, -5.638], [7.517, -7.599, -5.638], [-10.868, 0.0, -5.646]]}, "structure": {"method": "r²SCAN in VASP 6.6.1 (our patched build), on a k-mesh of 3×3×3, through Γ, with our own optimiser. PBEsol first relaxed 12 starts with no symmetry in a cell of 60 atoms: the dopant on each of the 2 distinct sites, and on the best one or two, with its neighbours moved out or in, with a bond broken in either of two ways, and shaken. r²SCAN then relaxed the lowest few there, each with the symmetry that it nearly had, and the best once more with no symmetry and a bond stretched. The lowest, and up to three others that might be lower at this concentration, were then relaxed in this cell. A form with less symmetry is taken only if it's lower by about 0.03 eV. In r²SCAN, a dopant whose valence differs from the replaced atom's began with a moment, and unless one is given lost it, or was lower without it. A hybrid's own relaxation, which wasn't run, might trap a carrier that this leaves free.", "site": "Ga 4i, beside 6 O", "point_group": "m", "keeps_the_site's_symmetry": true, "dopant's_move_ang": 0.31, "bonds_ang": ["O 2.241", "O 2.264", "O 2.264", "O 2.406", "O 2.446", "O 2.446"], "the_replaced_atom's_bonds_ang": ["O 1.938", "O 1.945", "O 1.945", "O 2.012", "O 2.073", "O 2.073"], "atoms_near_the_dopant_ang": ["La 0.000 0.000 0.000", "O 2.240 0.000 0.074", "O -0.581 1.917 1.056", "O -0.582 -1.917 1.056", "O -2.145 0.000 -1.090", "O 0.062 -1.699 -1.759", "O 0.062 1.699 -1.759", "O 0.989 0.000 2.715", "Ga -0.068 3.151 -0.319", "Ga -0.068 -3.151 -0.319", "Ga 0.048 -1.620 2.747", "Ga 0.048 1.620 2.747", "Ga -1.819 -1.537 -2.413", "Ga -1.819 1.538 -2.413", "Ga -3.397 0.000 0.285", "Ga 3.038 -1.596 0.363", "Ga 3.038 1.596 0.363", "O -2.787 0.000 2.040", "O 1.870 3.017 0.067", "O 1.870 -3.016 0.067", "O 2.388 0.000 -2.686", "Ga 1.421 -1.543 -3.010", "Ga 1.421 1.543 -3.010", "O -1.987 3.083 -1.008", "O -1.987 -3.083 -1.008", "O -1.407 0.000 -3.550"]}, "lattice_strain": {"method": "r²SCAN in VASP 6.6.1 (our patched build): the doped cell's stress, less the undoped cell's and corrected for the plane waves' cutoff and the forces left on its atoms, over the host's stiffness. This is the strain that would free the cell, to first order, averaged over the dopant's orientations. It includes the free carriers' own effect. The bands below are at the undoped lattice, and the gap's further change is the undoped host's under this strain, in r²SCAN.", "known_error": "Against measured lattices, for 17 dopants in Si, Ge, diamond, GaAs, GaSb and two oxides, the median error in the strain over the dopants' density was 0.25 Å³, or 9%, with every sign right, which passed our check. In those oxides, Nb's in SrTiO₃ was 1% too large, and Sn's in In₂O₃ 37% too small. It has no layered host.", "mean_linear_strain_percent": 0.398, "by_axis_percent": {"along a": 0.451, "along b": 0.527, "normal to a and b": 0.216}, "linear_strain_over_the_dopants'_density_ang3": 6.27, "gap's_further_change_eV": -0.094}, "bands": {"method": "Each method is a self-consistent run in VASP 6.6.1 (our patched build) on the structure above, with a Gaussian smearing of 0.08 eV and no spin–orbit coupling. Our own script unfolds its orbitals by projecting them on the host's Bloch states. A doped cell's band edge is where most of the weight of the host's edge state has gone, so the dopant's own states may lie in the gap beyond it. Where the dopant splits degenerate states, an edge or valley is the mean of those that fold onto one k-point of the cell. Changes are from the same cell with no dopant, and an edge's own shift is against the mean potential at the cores of the host's atoms beyond the dopant's neighbours. A share on an atom is that of the weight within all the atoms' spheres. Carriers count as free where over half of their orbital (or 35%, if that gives a whole number of them) lies on the host's few states nearest the edge, or nearly all on its nearest dozen, and the edge itself holds some. Two filled orbitals that share one such state evenly count as one. The plane waves reach 430 eV, with the PAW files Ga_d_GW, La_GW and O_GW. The array folds host states near the conduction edge onto each other, and the dopant's self-consistent potential mixes them. The scattering potential is the root-mean-square matrix element between those that first become nearly level, about 0.92 eV from the edge and 0.56 Å⁻¹ apart, times the cell's volume. Where a second band is nearly level at the same wavevector, the mean includes the element with it too, which may be zero by symmetry. In the Born approximation the rate of scattering between them goes as its square. It isn't a mobility, and says nothing of scattering between other states. It's left out where the dopant mixes them strongly with further levels. Levels are from the doped cell's valence edge, and their ranges are over the k-points that were run. The dopant's own are the states with over a quarter of their weight on it, within the energies that were looked at.", "known_error": "For 11 isovalent dopants in tetrahedral hosts and In₂O₃, HSE06's change of gap, with the lattice free, always had the measured sign, and a median error of 0.02 eV, or 18% (15 to 34% in the meta-GGAs). It missed our check on the differences between one host's dopants. In our tests on F in ZnO and Al in Si, a cutoff of 620 eV with finer grids moved the meta-GGAs' change of gap, Fermi level and mass by at most 1%. For Al in 54 atoms of Si, a finer k-mesh moved HSE06's by 3%, 1% and under 1%. The array's shape matters. For 147 dopants in two shapes of cell, scaled to one concentration, r²SCAN's change of gap differed by a median of 0.012 eV (28% of it), and for one in ten by over 0.04 eV, or more than its own size. ", "r²SCAN, a meta-GGA": {"k_mesh": "3×3×3, through Γ", "spin": "It was run without spin.", "outcome": "It gives no free carriers.", "undoped_gap_eV": 2.964, "gap_change_eV": 0.072, "conduction_edge": {"shift_eV": 0.072, "weight_kept_percent": 95, "on_the_dopant_percent": 0.2}, "valence_edge": {"shift_eV": 0.0, "weight_kept_percent": 94, "on_the_dopant_percent": 0.3}, "gap_between_the_cell's_filled_and_empty_bands_at_the_k_points_run_eV": 2.94, "conduction_band_at_the_level_that_one_electron_for_each_dopant_would_reach": {"slope_over_the_undoped_band's": 0.99, "with_only_the_seven_nearest_put_down_to_the_array": 0.99, "with_the_array's_own_slowing": 0.98, "weight_kept_percent": 96, "on_the_dopant_percent": 0.2, "on_the_replaced_atom_when_undoped_percent": 0.9}, "scattering_potential_for_electrons_eV_ang3": 31.0, "impurity_bands_in_the_gap": [{"mean_eV": 0.07, "range_eV": [0.06, 0.1], "filled_percent": 100, "on_the_dopant_percent": 6, "on_its_neighbours_percent": 44, "can_hold_electrons": 2}], "energies_looked_at_eV": [-1.2, 6.5], "notes": ["The cell's own gap is narrower than that between these edges, since other states lie between them."]}, "TASK, a meta-GGA made for band gaps": {"k_mesh": "3×3×3, through Γ", "spin": "It was run without spin.", "outcome": "It gives no free carriers.", "undoped_gap_eV": 4.06, "gap_change_eV": 0.065, "conduction_edge": {"shift_eV": 0.065, "weight_kept_percent": 96, "on_the_dopant_percent": 0.2}, "valence_edge": {"shift_eV": 0.0, "weight_kept_percent": 95, "on_the_dopant_percent": 0.3, "split_between": [{"shift_eV": -0.135, "weight_percent": 9}, {"shift_eV": 0.013, "weight_percent": 86}]}, "gap_between_the_cell's_filled_and_empty_bands_at_the_k_points_run_eV": 3.984, "conduction_band_at_the_level_that_one_electron_for_each_dopant_would_reach": {"slope_over_the_undoped_band's": 0.99, "with_only_the_seven_nearest_put_down_to_the_array": 0.99, "with_the_array's_own_slowing": 0.98, "weight_kept_percent": 96, "on_the_dopant_percent": 0.2, "on_the_replaced_atom_when_undoped_percent": 0.9}, "scattering_potential_for_electrons_eV_ang3": 37.0, "impurity_bands_in_the_gap": [{"mean_eV": 0.11, "range_eV": [0.1, 0.14], "filled_percent": 100, "on_the_dopant_percent": 6, "on_its_neighbours_percent": 49, "can_hold_electrons": 2}], "dopant's_own_levels": [{"shell": "f", "lies": "in the conduction band", "mean_eV": 7.6, "range_eV": [7.16, 8.0], "filled_percent": 0, "on_the_dopant_percent": 56}], "energies_looked_at_eV": [-1.2, 7.6], "notes": ["The cell's own gap is narrower than that between these edges, since other states lie between them."]}, "LAK, a meta-GGA made for gaps and bonding": {"k_mesh": "3×3×3, through Γ", "spin": "It was run without spin.", "outcome": "It gives no free carriers.", "undoped_gap_eV": 3.245, "gap_change_eV": 0.072, "conduction_edge": {"shift_eV": 0.074, "weight_kept_percent": 96, "on_the_dopant_percent": 0.2}, "valence_edge": {"shift_eV": 0.001, "weight_kept_percent": 94, "on_the_dopant_percent": 0.3, "split_between": [{"shift_eV": -0.132, "weight_percent": 8}, {"shift_eV": 0.011, "weight_percent": 87}]}, "gap_between_the_cell's_filled_and_empty_bands_at_the_k_points_run_eV": 3.214, "conduction_band_at_the_level_that_one_electron_for_each_dopant_would_reach": {"slope_over_the_undoped_band's": 0.99, "with_only_the_seven_nearest_put_down_to_the_array": 0.99, "with_the_array's_own_slowing": 0.98, "weight_kept_percent": 96, "on_the_dopant_percent": 0.2, "on_the_replaced_atom_when_undoped_percent": 0.9}, "scattering_potential_for_electrons_eV_ang3": 32.0, "impurity_bands_in_the_gap": [{"mean_eV": 0.08, "range_eV": [0.07, 0.1], "filled_percent": 100, "on_the_dopant_percent": 6, "on_its_neighbours_percent": 45, "can_hold_electrons": 2}], "energies_looked_at_eV": [-1.2, 6.8], "notes": ["The cell's own gap is narrower than that between these edges, since other states lie between them."]}, "no_result": {"HSE06": "It wasn't run in this cell."}, "agreement": "The methods agree on the number of free carriers. At the undoped lattice the gap widens in r²SCAN, TASK and LAK."}, "run_times": ["PBEsol relaxation of a doped cell in VASP, 12 runs (60 atoms): 270 to 1,028 s each on 8 vCPUs (AMD EPYC, Intel Xeon).", "r²SCAN relaxation of a doped cell in VASP, 5 runs (60 to 150 atoms): 1,752 to 10,381 s each on 32 vCPUs (AMD EPYC).", "r²SCAN bands of the doped cell in VASP (150 atoms): 5,355 s on 32 vCPUs (AMD EPYC).", "r²SCAN bands of the undoped cell in VASP (150 atoms): 3,555 s on 32 vCPUs (AMD EPYC).", "TASK bands of the doped cell in VASP (150 atoms): 5,481 s on 32 vCPUs (AMD EPYC).", "TASK bands of the undoped cell in VASP (150 atoms): 3,076 s on 32 vCPUs (Intel Xeon).", "LAK bands of the doped cell in VASP (150 atoms): 4,584 s on 32 vCPUs (AMD EPYC).", "LAK bands of the undoped cell in VASP (150 atoms): 3,774 s on 32 vCPUs (AMD EPYC).", "r²SCAN stress of the doped cell in VASP (150 atoms): 4,507 s on 32 vCPUs (AMD EPYC).", "r²SCAN stress of the undoped cell in VASP (150 atoms): 4,655 s on 32 vCPUs (AMD EPYC)."]}